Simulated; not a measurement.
{"formula": "KOsF6", "space_group": "R-3", "property": "band gap and magnetic moments under pressure", "method": {"name": "r²SCAN, from cells of slightly less and more volume with the shape and atoms relaxed, at 0 K", "program": "dft", "known_error": "In our tests of r²SCAN on nine mostly stiff crystals without moments, the gap's dE/d ln V was on average 1.0 eV from the measured one and its dE/dP 7 meV per GPa, though a soft crystal's error per GPa can be many times that, and those tests say nothing of a magnet's slopes."}, "notes": ["The slopes leave out spin–orbit coupling, which can change them.", "The remaining notes are on the crystal's structure and ground state.", "With spin–orbit coupling a gap in r²SCAN is usually too narrow, so it needn't be nearer the real one than the gap without.", "The magnetic orders were compared without spin–orbit coupling, which is strong on Os, and can change which is lowest.", "r²SCAN can choose the wrong magnetic order, or give one to a crystal that really has none."], "caution": "Some of these results are doubtful; see the notes after them.", "values": {"gap_slope_with_pressure_meV_per_GPa": -12.9, "gap_slope_with_log_volume_eV": 0.26, "least_direct_gap_slope_with_log_volume_eV": 0.27, "log_moment_slope_with_log_volume": 0.01, "hydrostatic_bulk_modulus_GPa": 20.4}, "structure": {"cell": {"a": 7.423, "c": 7.359}, "sites": [["K", "3a", 0, 0, 0], ["Os", "3b", 0, 0, 0.5], ["F", "18f", 0.0627, 0.2284, 0.6529]], "relaxed_in": "r²SCAN", "starting_structure": "a measured one from the Crystallography Open Database"}, "ground_state": {"method": "r²SCAN", "program": "dft", "energy_above_hull_meV_per_atom": 0, "band_gap_eV": 2.26, "band_gap_with_spin_orbit_eV": 1.82, "magnetic_order": "antiferromagnetic"}, "notes_on_the_results": {"notes": ["With 2% less and more volume (steps of 0.02 in ln V), and the shape and atoms relaxed, in the same magnetic order, the pressure changes by +0.45 and −0.37 GPa, which is a bulk modulus of 20.4 GPa. Each 1% of volume changes a by 0.31% and c by 0.38%.", "The r²SCAN gap changes by −6 meV when squeezed and by +5 meV when stretched, so dE/d ln V is 0.26 eV and dE/dP is −12.9 meV per GPa.", "The gap stays direct, so the least direct gap has nearly the same slope.", "The integral of the spin density's size, which is 0.39 μB per atom, changes by −0.03% when squeezed and by +0.02% when stretched, so d ln m/d ln V is 0.01.", "A slope of under 1 eV in the volume is within the method's error, so even its sign is unsure.", "The remaining notes are on the crystal's structure and ground state.", "Without a U, the gap in r²SCAN of a compound with moments on an open d shell can be several times too narrow."]}, "run_times": {"this_property": ["r²SCAN relaxation in a fixed cell, 5 runs (16 atoms, 162 k-points, spin-polarised): from 9 s (2 steps) to 20 s (4 steps) on 16 vCPUs (AMD EPYC), summing to 62 s.", "r²SCAN single point with band energies, 3 runs (16 atoms, 162 k-points, bands at 30 k-points, spin-polarised): 10 to 13 s each on 16 vCPUs (AMD EPYC), summing to 33 s.", "Together these used 25 vCPU-minutes."]}}